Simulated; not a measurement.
{"film": "NbSi2", "face": "NbSi₂(10-12)", "precursor": "NbF5", "co_reactants": ["SiCl4", "H2"], "about": "A calculated cycle of thermal atomic layer deposition (ALD), in growth on one face of the film itself, so it says nothing of nucleation on another material. Its values are calculated, and use a measurement only where they say so. The precursor and the process may never have been tried, and volatility wasn't calculated. * marks an adsorbed species, (g) a gas and (s) a solid. Formulas show which atoms are joined, and no multiple bonds.", "caveat": "In rev-vdW-DF2's tests of this slab with Cl, CO and an adatom, a finer k-mesh than the energies' moved an energy of adsorption by up to 0.006 eV (0.5%), a wider cell (where the site was the same) by 0.01 eV (1.0%), and more held layers by 0.03 eV (2.5%), where the percentages are of those energies' mean size.", "series": ["Thermal ALD on NbSi₂(10-12) with SiCl4 and then H2, in which the metal's precursor changes", "Thermal ALD on NbSi₂(10-12) from NbF5, in which the co-reactant changes", "Thermal ALD from NbF5 and SiCl4 and then H2, in which the film or its face changes"], "conditions": "NbF5 at 10 Pa for 2 s, then SiCl4 at 100 Pa for 10 s, then H2 at 100 Pa for 10 s, each followed by 5 s in vacuum. Single NbF5 units are in equilibrium with larger molecules, which are taken to land as such units with no barrier.", "method": {"slab": "The slab was cut from the crystal at rev-vdW-DF2's lattice (a = 4.810, c = 6.607 Å), and is 7.6 Å thick, with its lowest 52% of atoms held and Si outermost. In rev-vdW-DF2 it had the lowest surface energy, by only 1 to 3%, of 24 endings of 6 low-index faces that aren't polar, each in its smallest cell, at chemical potentials midway between those of the film's equilibria with its two neighbouring solids.", "dft": "Plane-wave PAW DFT in our DFT code. Each adsorbed fragment and each step was calculated alone on a slab about 11 to 14 Å wide. Learned potentials proposed poses and paths, and rev-vdW-DF2 gave the structures and the adsorbates' harmonic vibrations. r²SCAN+rVV10, optB88-vdW and RPBE are single points on those. optB88-vdW is close kin to rev-vdW-DF2, so their agreement shows little. RPBE has no dispersion, and can leave a molecule unbound on those structures, which acts as a false barrier to its landing, so its kinetics means little for bulky precursors.", "network": "The steps were listed by rule: the loss of each ligand, the scissions of small fragments, chosen transfers of H and of ligands, and the ways to volatile products. A step outside that list may be faster. A metal complex or silane that any of our cycles doses is taken only in the pose in which it lands, even where a step makes it on the face. Some have a form that is lower by 0.2 to about 2 eV, so such a step can be far too slow.", "rates": "Harmonic transition-state theory, on the adsorbates' own modes less a saddle's lowest, with those under 50 cm⁻¹ raised to that, and ideal gases with their full entropy. There's no tunnelling, and equivalent paths count once. Diffusion and a molecule's landing in its adsorbed state are assumed to have no barrier. An atom joins or leaves a solid, with no barrier, as a bare adatom. On a flat face a lone one usually lies well above the solid, so the last ligand may leave more easily at a real step or island. A metal atom can also do so with one of the face's O, as at a kink, and in a further run with one halogen. Either can give etching, which may or may not be real. Where DFT's layers of a compound film's own elements, or of Al or Zn, gather into islands, atoms also pass straight between those and the solids, which can speed etching as well as growth, though a step's values are a lone adatom's. Other atoms first have to leave theirs.", "simulation": "Our own mean-field rate equations, with 15 sites a nm² and nothing fitted to measurements, ran from the clean face for up to 100 cycles. Residues can go on building up for thousands, so even a growth that isn't marked as still changing may later fall, or stop. By-products never return, one with a metal, Si or B but no C or H leaves no faster than its vapour pressure in that functional allows (where it isn't also a reactant, and the calculated solids and 100 Pa of O2 can make it up; RPBE's is often many powers of ten above the others', and can give false etching), and the face keeps its structure. In a cycle, residues stay on top and block the face, and a solid that their chemical potentials favour is only noted. The precursor was also run by itself, on the steps that all its cycles on this face share, and once more with its metal's carbides, nitrides, oxides and phosphides free to grow and one atomic layer of the film within reach. Any carbon of its own can also become graphite, with no barrier, in a third such run, and in no other. In those three its own O, and its N except on a nitride, are crowded as its other fragments are. No other solid has a surface of its own, so the model can miss the growth of an oxide that ends a real window. The cycles ended sooner only where they repeated exactly, or were very slow to integrate. Any others are marked as still changing if their deposit varied by over 5% plus 0.005 atoms a nm² in the last 30, unless they swing. A swing's mean can depend on the time steps. The metal and each calculated compound of the film's two elements can grow, with no barrier to nucleation or to mixing, though a bare metal atom reaches a compound only through its pure solid, and one atomic layer of the earlier film can react in each cycle, or in the whole of a reactant's run by itself. Many windows rest on that depth. Si or B that nothing takes up stays adsorbed, so its dose limits itself by assumption. Bare foreign adatoms that are under 1e-20 a site name no solid, unless the face also holds islands of them, or bare carbon chains.", "crowding": "A fragment's binding weakens as in DFT's layers of it, or of one with the same two or more atoms other than H, and steeply beyond the densest, which a small cell can make too sharp for a large ligand. Any other, and NH3, is raised by the layer's spreading pressure times its van der Waals footprint, and if it's volatile by at most its binding. Any attraction in DFT's layers is left out, unless single atoms gather into islands. A gas with a calculated vapour pressure counts as volatile above 1e-4 Pa, a sharp switch that can itself start or stop the growth. Only this cycle's own layers lend their curves, so another cycle on this face may crowd the same fragment differently. A molecule that may lie on top of the layer takes almost no room, so one that evaporates slowly can pile up past a layer. A metal complex's saddle is raised as its reactants are, and any other by the mean of its two sides. There are no hydrogen bonds between unlike species, so NH3 and H2O are hindered too much. In 5678 of our rev-vdW-DF2 calculations of a fragment or a saddle in a layer of another, made after this rule was chosen, the mean rise was 0.52 eV, and 0.80 eV by this rule, whose mean error was 0.50 eV (77% of the rises' mean size). 40% of those layers were of O, CO, Cl or F, and 75% on pure metals. A full layer can jam, since a step's products need their whole size in it, which can give a false lack of growth. Growth can be very sensitive to those sizes: making one residue 7% smaller cut one cycle's a hundredfold, and giving fragments that differ only in H their own sizes, in place of one, moved some onsets by over 200 K, in several functionals alike. The model also assumes that H crowds only H, that bare metal atoms crowd only each other, that a co-reactant's own O, N, halogen, Si, B, Al or Zn species crowd only each other (but for O beside a halide or oxide precursor), and that all the rest crowd each other. In DFT's layers those groups do crowd each other. The assumption stands in for a real layer's defects and for reactions on top of it, so the groups' amounts can add up to more than a real face holds. One further run has a single group."}, "checks_against_measurements": ["This model missed our pass mark against published processes (70% of each outcome right, and temperatures within 50 K, better than guessing their median and 75% in order). So did an earlier version, whose cases guided its changes. It ran at its own doses, on flat faces, and is fitted to no case, but wasn't built blind to any. Growth counted, self-limited or not, at any temperature that the paper tried, unless one foreign solid stayed favoured. The figures are rev-vdW-DF2's. Its new cases are too few for a pass. Of 6 processes that grew the metal, it grew it in 3, but all of those are just old cases with one more dose. In 6 that grew an oxide or a nitride, it grew no metal, but nothing else either. For 7 precursors, its temperatures of decomposition were a mean 219 K from the published ones (42% of the absolute temperature; +162 K with its sign), or 120 K (23%; +40 K) if their carbon can become graphite, against 85 K for guessing their median. Many of the published ones are only upper bounds, and one is disputed. On the old cases, which are no test of the changes, it grew the metal in 19 of the 24 that did (RPBE in 4, and rev-vdW-DF2 in 2 if every adsorbate crowds every other), and wrongly in 3 of the 11 that didn't. It was off by 78 K (16%; +58 K) in 18 lowest reported temperatures of growth, against 47 K for guessing, and by 267 K (50%; +255 K) in 8 of decomposition, or 126 K (24%; +37 K) with graphite, against 86 K. Temperatures outside 50 to 650 °C count as those ends, and without graphite 9 of the 15 precursors didn't decompose below 650 °C. Most of the processes that grew the metal burn the ligands of Ru, Rh or Ir, and none confirms the model's growth from a chloride, or of a silicide or an aluminide.", "Against the tabulated enthalpies of 26 whole reactions of 12 precursors (halides, carbonyls and RuO₄), for each molecule of precursor, the mean absolute error was 1.57 eV (47% of the mean size) in rev-vdW-DF2, 1.59 (47%) in r²SCAN+rVV10, 1.94 (57%) in optB88-vdW and 1.76 (52%) in RPBE. Every one was too far uphill in every method, so the methods' spread doesn't show this error. VASP repeated three of them in all but RPBE, and was a further 0.05 to 0.36 eV uphill (2% to 13% of the error). In rev-vdW-DF2, 93 differences between them of over 0.3 eV (5.1 on average) were 15% off, and 95% had the right sign. So rev-vdW-DF2 missed our pass mark (0.5 eV and 15%). For 3 that burn two precursors' ligands, the mean absolute error was 5.53 eV (8.9% of the mean size) in rev-vdW-DF2, 4.46 (7.1%) in r²SCAN+rVV10, 5.67 (9.1%) in optB88-vdW and 4.88 (7.8%) in RPBE. So rev-vdW-DF2 missed our pass mark (the same).", "Against 15 barriers of small molecules on Ru, Rh, Ir and NiAl, derived from measurements (three are those of functionals that match molecular beams, one of them RPBE), the mean absolute error was 0.41 eV (46% of the mean size) in rev-vdW-DF2, 0.50 (55%) in r²SCAN+rVV10, 0.35 (39%) in optB88-vdW and 0.16 (18%) in RPBE. On average rev-vdW-DF2 put the 7 from the gas 0.56 eV (77%) too low, the 5 splittings on the surface 0.29 eV (31%) too low and the 3 recombinations 0.28 eV (22%) too high. In rev-vdW-DF2, 29 differences between them of over 0.2 eV (0.87 on average) were 58% off, and 86% had the right sign. So rev-vdW-DF2 missed our pass mark (0.2 eV and 25%, with differences under 50% off and 85% right in sign). RPBE met it. Trends between faces are barely tested. No measured case had a halogen, a precursor or a large ligand, or was on Mo or a silicide.", "Against 9 binding energies of H, O and small molecules on Ru, Rh and Ir, derived from measurements, the mean absolute error was 0.33 eV (29% of the mean size) in rev-vdW-DF2, 0.49 (43%) in r²SCAN+rVV10, 0.33 (29%) in optB88-vdW and 0.29 (25%) in RPBE. In rev-vdW-DF2, all of them were too strong. RPBE's error is mostly that of NH₃ and two alkanes, which it binds too weakly or not at all. In rev-vdW-DF2, 7 differences between them of over 0.2 eV (0.61 on average) were 25% off, and 100% had the right sign. So rev-vdW-DF2 missed our pass mark (0.2 eV and 25%, with differences under 50% off and 85% right in sign). Trends between faces are barely tested. No measured case had a halogen, a precursor or a large ligand, or was on Mo or a compound."], "this_network": {"fragments": 50, "steps": {"with a saddle": 65, "with no saddle on their lowest proposed path": 2, "with an estimated top": 2, "dropped, since a fragment of theirs falls apart by itself": 2}, "layers": 9}, "how_steps_are_given": "Each functional's list is the reaction energy and the barrier (electronic, in eV), and log10 of the rate constant per second at 200, 300 and 400 °C. All are for the bare face, and count from reactants that lie apart, so crowding changes them. A rate is the constant times each reactant's coverage, and a landing's is for one site at its dose's pressure. The bonds and the prefactor are rev-vdW-DF2's, and the prefactor goes with the electronic barrier at 300 °C. The lists of fastest steps rank only scissions, chosen transfers and desorption, and not additions or most other reverse steps, which may be faster.", "cycle": {"simulation": "rev-vdW-DF2's at 400 °C", "outcome": "no growth of NbSi2", "route": "A closed route for one unit of film, which doesn't run at any useful rate. It's pieced together from the commonest steps in any of that simulation's cycles, with a preference for taking up a co-reactant and for ordinary by-products.", "net": {"reaction": "NbF5(g) + 2 SiCl4(g) + 13/2 H2(g) → NbSi2(s) + 8 HCl(g) + 5 HF(g)", "electronic energy, and free energy at 200, 300 and 400 °C with each gas at 1 bar, in eV": {"rev-vdW-DF2": [8.99, 6.68, 6.13, 5.59], "r²SCAN+rVV10": [9.59, 7.28, 6.73, 6.19], "optB88-vdW": [9.99, 7.68, 7.13, 6.59], "RPBE": [8.55, 6.24, 5.69, 5.15]}, "agreement": "The functionals agree on the sign at 300 °C, where they differ by up to 1.44 eV, or 22% of its mean size.", "by_other_methods": {"about": "Enthalpy at 298 K, partly from measurement. The gases and the solid's free atoms are in each method, in Gaussians, with rev-vdW-DF2's vibrations. The atoms condense by their elements' measured enthalpies of sublimation (CRC Handbook, 2000), and a compound forms from its elements in rev-vdW-DF2. It has no spin–orbit coupling, whose lowering of a heavy atom would put deposition further downhill. No rate or simulation uses it. Against the tabulated enthalpies of 12 reductions of gaseous halides and oxides by H₂, the mean absolute error was 0.46 eV (20% of the mean size) in ωB97M-V, 0.55 (23%) in ωB97M(2) and 0.35 (15%) in CCSD(T). So ωB97M-V missed our pass mark (0.5 eV and 15%). On the 26 reactions by which the slabs' methods were checked, the mean absolute error was 0.72 eV (21% of the mean size) in ωB97M-V, 0.85 (25%) in ωB97M(2) and 0.32 (9.4%) in CCSD(T). On the 3 that burn ligands, the mean absolute error was 1.68 eV (2.7% of the mean size) in ωB97M-V, 1.68 (2.7%) in ωB97M(2) and 0.32 (2.1%) in CCSD(T) (on the 1 that gave a value). No scored case had Rh or Ir.", "enthalpy_at_25_°C_eV": {"CCSD(T)": 7.72, "ωB97M-V": 8.28, "ωB97M(2)": 8.25}}}, "doses": [{"dose": "NbF5", "sum": "8/7 Nb5Si3(s) + NbF5(g) → 12/7 NbSi2(s) + 5 NbF*", "steps": [{"step": "NbF5(g) → NbF5*", "rev-vdW-DF2": [-0.71, 0.0, 3.8, 3.7, 3.7], "r²SCAN+rVV10": [-1.01, 0.0, 3.8, 3.7, 3.7], "optB88-vdW": [-0.78, 0.0, 3.8, 3.7, 3.7], "RPBE": [0.67, 0.67, -8.5, -7.1, -6.0]}, {"step": "NbF5* → NbF4* + F*", "rev-vdW-DF2": [-0.71, 0.01, 12.5, 12.6, 12.6], "r²SCAN+rVV10": [-0.67, 0.03, 12.4, 12.5, 12.5], "optB88-vdW": [-0.71, 0.01, 12.5, 12.5, 12.6], "RPBE": [-1.14, 0.0, 13.0, 13.0, 12.9], "bonds_at_the_saddle": "Nb–F 2.71 Å", "log10_prefactor": 12.7}, {"step": "NbF4* → NbF3* + F*", "rev-vdW-DF2": [-0.24, 0.47, 7.4, 8.2, 8.8], "r²SCAN+rVV10": [-0.5, 0.18, 10.5, 10.8, 11.0], "optB88-vdW": [-0.2, 0.45, 7.6, 8.4, 9.0], "RPBE": [0.03, 0.63, 5.6, 6.8, 7.6], "bonds_at_the_saddle": "Nb–F 3.55 Å", "log10_prefactor": 12.4}, {"step": "NbF3* → NbF2* + F*", "note": "Its lowest proposed path had no saddle. Any further barrier is the height of a pose on that path over the lowest one.", "rev-vdW-DF2": [-0.15, 0.08, 11.8, 11.9, 12.0], "r²SCAN+rVV10": [-0.22, 0.22, 10.3, 10.7, 11.0], "optB88-vdW": [-0.13, 0.12, 11.3, 11.6, 11.7], "RPBE": [-0.2, 0.01, 12.6, 12.6, 12.6], "log10_prefactor": 12.6}, {"step": "NbF2* → NbF* + F*", "rev-vdW-DF2": [-0.36, 0.47, 7.7, 8.6, 9.2], "r²SCAN+rVV10": [-0.28, 0.69, 5.4, 6.7, 7.6], "optB88-vdW": [-0.29, 0.52, 7.2, 8.2, 8.9], "RPBE": [-0.41, 0.39, 8.6, 9.3, 9.8], "bonds_at_the_saddle": "Nb–F 3.17 Å", "log10_prefactor": 12.8}, {"step": "1/3 Nb5Si3(s) → 5/3 Nb(s) + Si*", "times": "12/5", "reaction_energy_eV": {"rev-vdW-DF2": 1.65, "r²SCAN+rVV10": 1.94, "optB88-vdW": 1.52, "RPBE": 1.67}}, {"step": "1/7 Nb5Si3(s) + Si* → 5/7 NbSi2(s)", "times": "12/5", "reaction_energy_eV": {"rev-vdW-DF2": -0.27, "r²SCAN+rVV10": -0.28, "optB88-vdW": -0.15, "RPBE": -0.23}}, {"step": "Nb(s) → Nb*", "times": "4", "reaction_energy_eV": {"rev-vdW-DF2": 0.3, "r²SCAN+rVV10": -0.05, "optB88-vdW": 0.34, "RPBE": 0.16}}, {"step": "Nb* + F* → NbF*", "times": "4", "rev-vdW-DF2": [-0.86, 0.0, 13.0, 13.1, 13.1], "r²SCAN+rVV10": [-0.6, 0.24, 10.3, 10.8, 11.1], "optB88-vdW": [-0.85, 0.0, 13.0, 13.1, 13.1], "RPBE": [-1.08, 0.0, 13.0, 13.1, 13.1], "bonds_at_the_saddle": "Nb–F 2.82 Å", "log10_prefactor": 13.1}]}, {"dose": "SiCl4", "sum": "22/21 Nb5Si3(s) + 2 SiCl4(g) → 18/7 NbSi2(s) + 8/3 NbCl3*", "steps": [{"step": "SiCl4(g) → SiCl4*", "times": "2", "rev-vdW-DF2": [-0.41, 0.0, 4.8, 4.8, 4.7], "r²SCAN+rVV10": [-0.41, 0.0, 4.8, 4.8, 4.7], "optB88-vdW": [-0.52, 0.0, 4.8, 4.8, 4.7], "RPBE": [0.22, 0.22, -0.9, -0.2, 0.3]}, {"step": "SiCl4* → SiCl3* + Cl*", "times": "2", "rev-vdW-DF2": [-1.19, 0.45, 7.6, 8.4, 9.0], "r²SCAN+rVV10": [-1.1, 0.53, 6.7, 7.7, 8.4], "optB88-vdW": [-1.06, 0.5, 7.1, 8.0, 8.6], "RPBE": [-0.57, 0.76, 4.3, 5.7, 6.6], "bonds_at_the_saddle": "Si–Cl 2.17 Å", "log10_prefactor": 12.4}, {"step": "SiCl3* → SiCl2* + Cl*", "times": "2", "rev-vdW-DF2": [-0.39, 0.12, 11.2, 11.4, 11.6], "r²SCAN+rVV10": [-0.5, 0.15, 10.9, 11.1, 11.3], "optB88-vdW": [-0.38, 0.15, 10.9, 11.1, 11.3], "RPBE": [-0.44, 0.2, 10.4, 10.8, 11.0], "bonds_at_the_saddle": "Cl–Si 2.42 Å", "log10_prefactor": 12.5}, {"step": "SiCl2* → SiCl* + Cl*", "times": "2", "rev-vdW-DF2": [-0.88, 0.21, 10.2, 10.6, 10.9], "r²SCAN+rVV10": [-0.96, 0.3, 9.2, 9.8, 10.2], "optB88-vdW": [-0.76, 0.31, 9.1, 9.7, 10.1], "RPBE": [-0.69, 0.27, 9.6, 10.1, 10.4], "bonds_at_the_saddle": "Si–Cl 2.34 Å", "log10_prefactor": 12.4}, {"step": "1/3 Nb5Si3(s) → 5/3 Nb(s) + Si*", "times": "8/5", "values": "as above"}, {"step": "SiCl* → Cl* + Si*", "times": "2", "rev-vdW-DF2": [-0.1, 0.69, 5.3, 6.6, 7.5], "r²SCAN+rVV10": [-0.1, 0.89, 3.1, 4.8, 5.9], "optB88-vdW": [-0.16, 0.71, 5.1, 6.4, 7.3], "RPBE": [0.0, 0.83, 3.8, 5.3, 6.4], "bonds_at_the_saddle": "Si–Cl 2.62 Å", "log10_prefactor": 12.6}, {"step": "1/7 Nb5Si3(s) + Si* → 5/7 NbSi2(s)", "times": "18/5", "values": "as above"}, {"step": "Nb(s) → Nb*", "times": "8/3", "values": "as above"}, {"step": "Nb* + Cl* → NbCl*", "times": "8/3", "rev-vdW-DF2": [-0.78, 0.42, 8.5, 9.3, 9.8], "r²SCAN+rVV10": [-0.58, 0.71, 5.5, 6.8, 7.7], "optB88-vdW": [-0.82, 0.4, 8.7, 9.4, 9.9], "RPBE": [-1.02, 0.36, 9.2, 9.8, 10.3], "bonds_at_the_saddle": "Nb–Cl 3.40 Å", "log10_prefactor": 13.0}, {"step": "NbCl* + Cl* → NbCl2*", "times": "8/3", "rev-vdW-DF2": [0.12, 0.46, 7.7, 8.6, 9.2], "r²SCAN+rVV10": [0.27, 0.52, 7.1, 8.1, 8.8], "optB88-vdW": [0.09, 0.41, 8.3, 9.1, 9.6], "RPBE": [0.66, 0.66, 5.2, 6.5, 7.4], "bonds_at_the_saddle": "Nb–Cl 3.38 Å", "log10_prefactor": 12.7}, {"step": "NbCl2* + Cl* → NbCl3*", "times": "8/3", "rev-vdW-DF2": [0.12, 0.58, 7.4, 8.5, 9.3], "r²SCAN+rVV10": [-0.03, 0.49, 8.4, 9.3, 9.9], "optB88-vdW": [0.05, 0.49, 8.3, 9.3, 9.9], "RPBE": [-0.25, 0.15, 11.9, 12.2, 12.4], "bonds_at_the_saddle": "Nb–Cl 3.23 Å", "log10_prefactor": 13.6}]}, {"dose": "H2", "sum": "23/7 NbSi2(s) + 8/3 NbCl3* + 5 NbF* + 13/2 H2(g) → 46/21 Nb5Si3(s) + 8 HCl(g) + 5 HF(g)", "steps": [{"step": "NbCl3* → NbCl2* + Cl*", "times": "8/3", "rev-vdW-DF2": [-0.12, 0.46, 8.0, 8.9, 9.5], "r²SCAN+rVV10": [0.03, 0.52, 7.4, 8.4, 9.0], "optB88-vdW": [-0.05, 0.44, 8.2, 9.1, 9.6], "RPBE": [0.25, 0.41, 8.6, 9.3, 9.9], "bonds_at_the_saddle": "Nb–Cl 3.23 Å", "log10_prefactor": 12.9}, {"step": "NbCl2* → NbCl* + Cl*", "times": "8/3", "rev-vdW-DF2": [-0.12, 0.34, 9.9, 10.5, 11.0], "r²SCAN+rVV10": [-0.27, 0.25, 10.8, 11.3, 11.6], "optB88-vdW": [-0.09, 0.31, 10.2, 10.7, 11.1], "RPBE": [-0.66, 0.0, 13.0, 13.1, 13.1], "bonds_at_the_saddle": "Nb–Cl 3.38 Å", "log10_prefactor": 13.5}, {"step": "H2(g) → H2*", "times": "13/2", "rev-vdW-DF2": [-0.23, 0.0, 5.5, 5.3, 5.2], "r²SCAN+rVV10": [-0.3, 0.0, 5.8, 5.7, 5.7], "optB88-vdW": [-0.16, 0.0, 4.9, 4.8, 4.7], "RPBE": [-0.02, 0.0, 3.3, 3.5, 3.6]}, {"step": "NbCl* → Nb* + Cl*", "times": "8/3", "rev-vdW-DF2": [0.78, 1.2, -0.6, 1.6, 3.2], "r²SCAN+rVV10": [0.58, 1.29, -1.5, 0.9, 2.6], "optB88-vdW": [0.82, 1.22, -0.8, 1.4, 3.0], "RPBE": [1.02, 1.38, -2.5, 0.1, 1.9], "bonds_at_the_saddle": "Nb–Cl 3.40 Å", "log10_prefactor": 12.2}, {"step": "NbF* → Nb* + F*", "times": "5", "rev-vdW-DF2": [0.86, 0.86, 3.1, 4.8, 6.0], "r²SCAN+rVV10": [0.6, 0.85, 3.2, 4.7, 5.8], "optB88-vdW": [0.85, 0.85, 3.2, 4.9, 6.0], "RPBE": [1.08, 1.08, 0.8, 2.9, 4.4], "bonds_at_the_saddle": "Nb–F 2.82 Å", "log10_prefactor": 12.4}, {"step": "H2* → 2 H*", "times": "13/2", "note": "Its top is the highest of several saddles.", "rev-vdW-DF2": [-0.68, 0.67, 6.6, 7.8, 8.7], "r²SCAN+rVV10": [-0.78, 0.73, 6.0, 7.3, 8.3], "optB88-vdW": [-0.68, 0.63, 7.0, 8.2, 9.1], "RPBE": [-0.61, 0.65, 6.8, 8.0, 8.9], "bonds_at_the_saddle": "H–H 0.77 Å", "log10_prefactor": 13.7}, {"step": "Cl* + H* → HCl*", "times": "8", "rev-vdW-DF2": [1.67, 1.72, -4.6, -1.4, 0.9], "r²SCAN+rVV10": [1.86, 1.88, -6.3, -2.8, -0.3], "optB88-vdW": [1.62, 1.7, -4.4, -1.2, 1.0], "RPBE": [1.36, 1.48, -2.0, 0.8, 2.7], "bonds_at_the_saddle": "Cl–H 1.36 Å", "log10_prefactor": 13.7}, {"step": "HCl* → HCl(g)", "times": "8", "rev-vdW-DF2": [0.23, 0.23, 11.8, 12.1, 12.3], "r²SCAN+rVV10": [0.23, 0.23, 11.9, 12.1, 12.3], "optB88-vdW": [0.27, 0.27, 11.4, 11.8, 12.0], "RPBE": [-0.02, 0.0, 13.0, 13.1, 13.1], "log10_prefactor": 14.1}, {"step": "F* + H* → HF*", "times": "5", "rev-vdW-DF2": [1.5, 1.66, -3.6, -0.6, 1.5], "r²SCAN+rVV10": [1.71, 1.87, -5.9, -2.5, -0.1], "optB88-vdW": [1.53, 1.68, -3.9, -0.8, 1.3], "RPBE": [1.21, 1.55, -2.5, 0.3, 2.3], "bonds_at_the_saddle": "F–H 1.22 Å", "log10_prefactor": 14.0}, {"step": "HF* → HF(g)", "times": "5", "rev-vdW-DF2": [0.21, 0.21, 11.9, 12.2, 12.4], "r²SCAN+rVV10": [0.24, 0.24, 11.6, 11.9, 12.1], "optB88-vdW": [0.23, 0.23, 11.7, 12.0, 12.2], "RPBE": [0.06, 0.06, 13.0, 13.1, 13.1], "log10_prefactor": 14.1}, {"step": "Nb* → Nb(s)", "times": "23/3", "reaction_energy_eV": {"rev-vdW-DF2": -0.3, "r²SCAN+rVV10": 0.05, "optB88-vdW": -0.34, "RPBE": -0.16}}, {"step": "5/7 NbSi2(s) → 1/7 Nb5Si3(s) + Si*", "times": "23/5", "reaction_energy_eV": {"rev-vdW-DF2": 0.27, "r²SCAN+rVV10": 0.28, "optB88-vdW": 0.15, "RPBE": 0.23}}, {"step": "5/3 Nb(s) + Si* → 1/3 Nb5Si3(s)", "times": "23/5", "reaction_energy_eV": {"rev-vdW-DF2": -1.65, "r²SCAN+rVV10": -1.94, "optB88-vdW": -1.52, "RPBE": -1.67}}]}]}, "competing_reactions": {"fastest_steps_of_each_reactant_and_ligand": {"NbF5*": [{"step": "NbF5* → NbF4* + F*", "values": "as above"}, {"step": "NbF5* → NbF5(g)", "rev-vdW-DF2": [0.71, 0.71, 10.6, 11.8, 12.6], "r²SCAN+rVV10": [1.01, 1.01, 7.4, 9.1, 10.3], "optB88-vdW": [0.78, 0.78, 9.9, 11.1, 12.0], "RPBE": [-0.67, 0.0, 13.0, 13.1, 13.1], "log10_prefactor": 18.0}, {"step": "NbF5* + SiCl3* → NbF4* + SiCl3F*", "note": "In DFT further bonds parted beyond its top.", "rev-vdW-DF2": [-0.17, 0.6, 6.7, 7.8, 8.6], "r²SCAN+rVV10": [-0.23, 0.61, 6.5, 7.7, 8.5], "optB88-vdW": [-0.27, 0.43, 8.4, 9.3, 9.8], "RPBE": [-1.11, 0.23, 10.6, 11.1, 11.4], "bonds_at_the_saddle": "Nb–F 2.06 Å, F–Si 2.06 Å", "log10_prefactor": 13.1}], "SiCl4*": [{"step": "SiCl4* → SiCl4(g)", "rev-vdW-DF2": [0.41, 0.41, 12.0, 12.5, 12.9], "r²SCAN+rVV10": [0.41, 0.41, 11.9, 12.5, 12.8], "optB88-vdW": [0.52, 0.52, 10.8, 11.6, 12.1], "RPBE": [-0.22, 0.0, 13.0, 13.1, 13.1], "log10_prefactor": 16.1}, {"step": "SiCl4* → SiCl3* + Cl*", "values": "as above"}], "H2*": [{"step": "H2* → H2(g)", "rev-vdW-DF2": [0.23, 0.23, 13.0, 13.1, 13.1], "r²SCAN+rVV10": [0.3, 0.3, 12.4, 12.8, 13.1], "optB88-vdW": [0.16, 0.16, 13.0, 13.1, 13.1], "RPBE": [0.02, 0.02, 13.0, 13.1, 13.1], "log10_prefactor": 15.1}, {"step": "H2* → 2 H*", "values": "as above"}, {"step": "H2* + F* → HF* + H*", "note": "Its top is the highest of several saddles.", "rev-vdW-DF2": [0.83, 1.19, 1.0, 3.1, 4.5], "r²SCAN+rVV10": [0.92, 1.36, -0.9, 1.6, 3.3], "optB88-vdW": [0.84, 1.21, 0.7, 2.9, 4.4], "RPBE": [0.6, 1.23, 0.6, 2.7, 4.3], "bonds_at_the_saddle": "H–H 1.07 Å, H–F 1.14 Å", "log10_prefactor": 13.5}]}, "the_precursor_alone": {"about": "One dose and purge of the precursor on the clean face at 400 °C, in rev-vdW-DF2's simulation.", "gases_given_off_less_taken_up_per_nm2": {"NbF5(g)": -7.3, "SiF4(g)": 6.3, "NbF4(g)": 1.7, "SiF2(g)": 0.047}, "left_on_each_nm2": {"NbF*": 4.5, "F*": 0.35}, "one_of_its_routes": "0.1786 NbSi2(s) + NbF5(g) → 0.03571 Nb5Si3(s) + NbF4(g) + 1/4 SiF4(g)", "steps": [{"step": "NbF5(g) → NbF5*", "values": "as above"}, {"step": "NbF5* → NbF4* + F*", "values": "as above"}, {"step": "NbF4* → NbF4(g)", "rev-vdW-DF2": [2.17, 2.17, -4.8, -0.9, 1.7], "r²SCAN+rVV10": [2.27, 2.27, -5.9, -1.9, 0.9], "optB88-vdW": [2.2, 2.2, -5.1, -1.2, 1.5], "RPBE": [1.26, 1.26, 4.9, 7.0, 8.5], "log10_prefactor": 18.1}, {"step": "5/7 NbSi2(s) → 1/7 Nb5Si3(s) + Si*", "times": "1/4", "values": "as above"}, {"step": "Si* + F* → SiF*", "times": "1/4", "rev-vdW-DF2": [-0.3, 0.96, 2.9, 4.7, 5.9], "r²SCAN+rVV10": [-0.28, 1.02, 2.3, 4.2, 5.5], "optB88-vdW": [-0.19, 1.04, 2.1, 4.0, 5.4], "RPBE": [-0.39, 1.03, 2.2, 4.1, 5.4], "bonds_at_the_saddle": "F–Si 2.00 Å", "log10_prefactor": 13.2}, {"step": "SiF* + F* → SiF2*", "times": "1/4", "rev-vdW-DF2": [0.26, 0.7, 5.3, 6.6, 7.6], "r²SCAN+rVV10": [0.33, 0.83, 3.9, 5.5, 6.6], "optB88-vdW": [0.16, 0.69, 5.5, 6.8, 7.7], "RPBE": [0.17, 0.77, 4.7, 6.1, 7.1], "bonds_at_the_saddle": "F–Si 1.93 Å", "log10_prefactor": 12.8}, {"step": "SiF2* + F* → SiF3*", "times": "1/4", "rev-vdW-DF2": [-0.26, 0.0, 12.9, 12.9, 12.8], "r²SCAN+rVV10": [-0.26, 0.0, 12.9, 12.8, 12.7], "optB88-vdW": [-0.29, 0.0, 12.9, 12.8, 12.8], "RPBE": [-0.35, 0.0, 13.0, 13.1, 13.1], "bonds_at_the_saddle": "Si–F 2.23 Å", "log10_prefactor": 12.9}, {"step": "SiF3* + F* → SiF4*", "times": "1/4", "rev-vdW-DF2": [0.31, 0.95, 2.0, 3.7, 5.0], "r²SCAN+rVV10": [0.27, 0.94, 2.1, 3.9, 5.1], "optB88-vdW": [0.26, 0.91, 2.4, 4.1, 5.3], "RPBE": [-0.02, 0.86, 3.0, 4.6, 5.7], "bonds_at_the_saddle": "Si–F 1.73 Å", "log10_prefactor": 12.1}, {"step": "SiF4* → SiF4(g)", "times": "1/4", "rev-vdW-DF2": [0.22, 0.22, 12.9, 13.1, 13.1], "r²SCAN+rVV10": [0.26, 0.26, 12.5, 12.8, 13.0], "optB88-vdW": [0.3, 0.3, 12.1, 12.5, 12.7], "RPBE": [-0.08, 0.0, 13.0, 13.1, 13.1], "log10_prefactor": 15.0}]}, "by_thermodynamics": {"about": "Each reactant's most favourable overall reaction by itself or with the film, whatever its rate, among the calculated solids and this network's gases, by rev-vdW-DF2's free energy at 300 °C.", "NbF5": {"reaction": "1.321 NbSi2(s) + NbF5(g) → 0.4643 Nb5Si3(s) + 5/4 SiF4(g)", "electronic energy, and free energy at 200, 300 and 400 °C with each gas at 1 bar, in eV": {"rev-vdW-DF2": [-1.81, -1.79, -1.79, -1.8], "r²SCAN+rVV10": [-2.28, -2.26, -2.26, -2.26], "optB88-vdW": [-1.94, -1.92, -1.92, -1.92], "RPBE": [-1.56, -1.54, -1.54, -1.54]}, "agreement": "The functionals agree on the sign at 300 °C, where they differ by up to 0.72 eV, or 38% of its mean size."}, "SiCl4": "none", "H2": "none"}, "decomposition_in_the_gas": {"method": "Single points in Gaussian bases in our DFT code, on PBE0-D3(BJ) structures, for the single steps that a search with the learned potential OrbMol-v2 found likeliest. Saddles have transition-state theory's rates, and bonds that break without one a ceiling, from rejoining at every collision. The rates are for 10 Pa of the vapour in 100 Pa of N2, and are forward ones alone, so less is lost where the products rejoin. Surfaces, chains and routes of several steps aren't counted, and can be far faster. Against 5 measured rates of silanes' and aluminium alkyls' eliminations at high pressure, the rates were off by a mean factor of 18.1 in ωB97M-V, 19.8 in PBE0-D3(BJ) and 86.0 in r²SCAN-D4. As free-energy barriers, in ωB97M-V, 8 differences between them of over 0.2 eV (0.68 on average) were 29% off, and 100% had the right sign. So ωB97M-V missed our pass mark (tenfold, with differences under 50% off and 85% right in sign). No transition metal's rate was checked, nor the slowing at low pressure. These rates aren't in the simulation.", "NbF5": {"fastest_at_400_°C": "NbF5 → NbF4 + F", "doubts": ["Some of these results are doubtful; see the notes after them."], "log10 of a ceiling on the calculated channels' forward rate per second at 200, 300 and 400 °C": {"ωB97M-V": [-38.3, -28.5, -21.6], "PBE0-D3(BJ)": [-37.7, -28.0, -21.2], "r²SCAN-D4": [-41.2, -30.9, -23.7], "ωB97M(2)": [-39.0, -29.1, -22.1], "CCSD(T)": [-38.6, -28.7, -21.8]}, "notes_on_the_results": {"doubts": ["The splitting of Nb2F10 or Nb3F15 isn't counted as decomposition. In ωB97M-V, 25.3% of the formula units in 10 Pa are single NbF5 at 100 °C, and 100% at 400 °C. The total lacks their reactions with each other, and the oligomers' own channels."]}}, "SiCl4": {"fastest_at_400_°C": "SiCl4 → SiCl3 + Cl", "log10 of a ceiling on the calculated channels' forward rate per second at 200, 300 and 400 °C": {"ωB97M-V": [-33.7, -25.2, -19.3], "PBE0-D3(BJ)": [-31.8, -23.6, -18.0], "r²SCAN-D4": [-31.6, -23.5, -17.9], "ωB97M(2)": [-33.3, -24.9, -19.1], "CCSD(T)": [-32.7, -24.4, -18.6]}}, "H2": {"fastest_at_400_°C": "H2 → 2 H", "log10 of a ceiling on the calculated channels' forward rate per second at 200, 300 and 400 °C": {"ωB97M-V": [-39.8, -31.6, -25.8], "PBE0-D3(BJ)": [-38.0, -30.1, -24.5], "r²SCAN-D4": [-39.4, -31.3, -25.6], "ωB97M(2)": [-39.8, -31.6, -25.8], "CCSD(T)": [-40.2, -31.9, -26.1]}}}}, "simulated_growth": {"about": "Simulated every 25 °C. Growth is the metal's atoms a nm² in the last cycle, and counts from 0.15. It's unlimited, as in chemical vapour deposition, if it's over 30 or if a dose of the precursor by itself still deposits over a quarter as much after 200 to 1,900 s of it, on the shared steps, which lack any traps or routes that this cycle's add. That deposit may then still be changing, by tenfold or more. What one reactant deposits otherwise is named at about that share, and etching is a net loss of the metal. Such rates assume an endless supply of gas. Self-limited growth needn't be saturated, since the cycle may clear the residues that stop a reactant by itself. A window is where growth is self-limited, the metal's share of the deposit is within 9 at.% of the film's, the precursor doesn't go on depositing with its residues, and no foreign solid is named. One is named only if it's favoured at the end of every dose (in unlimited growth, of the precursor's), among the elements and the incomplete set of compounds, nearly all binary, that were calculated. The face also has to hold over one atom a nm² of each of its foreign elements, even if only in whole ligands, so a solid may be favoured within a window too. Of several, the one that gains most for each of its atoms is named, though another may be more stable. All four functionals put every checked deposition from a halide, a carbonyl or RuO4 too far uphill, by about half of its enthalpy's mean size, so a lack of growth, or etching, may be false even where they agree.", "doubt": "Near or below the simulated amounts of F*, DFT's layers rebuild the face or react, so their saturation is unsure, and a real face may go on reacting.", "rev-vdW-DF2": {"outcomes": {"50 to 400 °C": "no growth of NbSi2", "425 to 550 °C": "etching", "575 to 650 °C": "etching; a dose converts or removes nearly all of the main solid within reach, so the amounts may depend on that assumed depth"}, "°C": [100, 150, 200, 250, 300, 350, 400], "Nb in a cycle": [0, 0, 0, 0, 0.0096, 0.078, -0.035], "Si in a cycle": [0, 0, -0.0056, 0, 0.0057, 0.047, -0.07], "Nb from the precursor alone": [-0.011, -0.01, -0.03, -0.033, -0.031, -0.061, "etches all within reach"], "at_400_°C_where_the_cycles_give_no_growth": {"left_on_each_nm2": {"NbCl*": 4.6, "NbF*": 3.7}}}, "r²SCAN+rVV10": {"outcomes": {"50 to 375 °C": "no growth of NbSi2", "400 to 475 °C": "etching", "500 to 650 °C": "etching; a dose converts or removes nearly all of the main solid within reach, so the amounts may depend on that assumed depth"}, "°C": [100, 150, 200, 250, 300, 350, 400], "Nb in a cycle": [0, 0, 0, 0, -0.006, -0.033, -0.16], "Si in a cycle": [0, 0, 0, -0.0051, -0.012, -0.065, -0.32], "Nb from the precursor alone": [0, -0.068, -0.03, -0.043, -0.099, "etches all within reach", "etches all within reach"], "still_changing_in_the_last_cycle": "150 °C", "at_375_°C_where_the_cycles_give_no_growth": {"left_on_each_nm2": {"NbCl*": 3.9, "NbF*": 3.3, "F*": 1.1, "Cl*": 0.57}}}, "optB88-vdW": {"outcomes": {"50 to 375 °C": "no growth of NbSi2", "400 to 475 °C": "etching", "500 to 650 °C": "etching; a dose converts or removes nearly all of the main solid within reach, so the amounts may depend on that assumed depth"}, "°C": [100, 150, 200, 250, 300, 350, 400], "Nb in a cycle": [0, 0, 0, 0, 0, -0.022, -0.22], "Si in a cycle": [0, 0, 0, 0, -0.006, -0.044, -0.44], "Nb from the precursor alone": [-0.0051, -0.05, -0.052, -0.032, -0.051, "etches all within reach", "etches all within reach"], "still_changing_in_the_last_cycle": "125 °C", "at_375_°C_where_the_cycles_give_no_growth": {"left_on_each_nm2": {"NbCl*": 4.7, "NbF*": 3.8, "F*": 0.099, "Cl*": 0.071}}}, "RPBE": {"outcomes": {"50 to 650 °C": "no growth of NbSi2"}, "°C": [100, 150, 200, 250, 300, 350, 400], "Nb in a cycle": [0, 0, 0, 0, 0, 0, 0], "Si in a cycle": [0, 0, 0, 0, 0, 0, 0], "Nb from the precursor alone": [0, 0, 0, 0, 0, 0, 0], "at_400_°C_where_the_cycles_give_no_growth": {"left_on_each_nm2": {"Si*": 2.0}, "most_limiting_step": "NbF4* → NbF3* + F*, in the dose and purge of NbF5. Its barrier on the bare face is 0.63 eV. Made ten times faster both ways, it raises the growth a few cycles later from 1.3e-06 to 6.1e-06, the most of 19 tried that pile up no residue. Over the last 20 of 200 more cycles the mean growth is 6.1e-06 with that haste, and 1.3e-06 without."}}, "rev-vdW-DF2, if every adsorbate crowds every other": {"50 to 400 °C": "no growth of NbSi2", "425 to 575 °C": "etching", "600 to 650 °C": "etching; a dose converts or removes nearly all of the main solid within reach, so the amounts may depend on that assumed depth"}, "rev-vdW-DF2, if a metal atom can join or leave the film with one halogen, as at a kink": {"50 to 400 °C": "no growth of NbSi2", "425 to 550 °C": "etching", "575 to 650 °C": "etching; a dose converts or removes nearly all of the main solid within reach, so the amounts may depend on that assumed depth"}}, "one_simulated_cycle": {"about": "Cycle 100 of rev-vdW-DF2's simulation at 400 °C, on each nm². Only the largest amounts are given.", "doses": [{"dose": "NbF5", "gases_given_off_less_taken_up": {"NbF5(g)": -1.6, "NbF4(g)": 1.6, "SiF4(g)": 0.11, "SiF2(g)": 0.014}, "left_after_its_purge": {"NbF*": 4.4, "NbCl*": 4.1, "F*": 0.55, "Cl*": 0.47}, "change_in_solids": {"NbSi2(s)": -0.035, "Nb5Si3(s)": -0.03}}, {"dose": "SiCl4", "gases_given_off_less_taken_up": {"SiCl4(g)": -0.13, "SiF2(g)": 0.048, "NbF5(g)": 0.047, "SiF4(g)": 0.014}, "left_after_its_purge": {"NbCl*": 4.2, "NbF*": 4.0, "F*": 0.54, "Cl*": 0.48, "NbCl3*": 0.12}, "change_in_solids": {"Nb5Si3(s)": 0.021}}, {"dose": "H2", "gases_given_off_less_taken_up": {"HF(g)": 0.78, "H2(g)": -0.65, "HCl(g)": 0.51, "SiHF3(g)": 0.012}, "left_after_its_purge": {"NbCl*": 4.6, "NbF*": 3.7}, "change_in_solids": {"Nb3Si2(s)": -0.02}}]}, "simulated_window_up_to_400_°C": {"rev-vdW-DF2": "none", "r²SCAN+rVV10": "none", "optB88-vdW": "none", "RPBE": "none", "agreement": "No functional has one.", "rev-vdW-DF2, if every adsorbate crowds every other": "none", "rev-vdW-DF2, if a metal atom can join or leave the film with one halogen, as at a kink": "none"}}